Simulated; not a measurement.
{"formula": "Sr4Te3", "space_group": "R-3m", "property": "one free layer's structure and bands, and the energy to peel it off the crystal", "method": {"name": "r²SCAN+rVV10", "program": "dft", "known_error": "In our tests its exfoliation energies lay within the wide scatter of measurements for three crystals and 35% under the one measurement for a fourth, and of gapless layers only graphene has been compared, whose work function it put 0.3 eV too low."}, "notes": ["The layer's values leave out spin–orbit coupling.", "The layer was relaxed with about 14 Å of vacuum between its images, keeping its symmetry, and wasn't tested for distortions or unstable vibrations. Its cell is converged to about 0.3% by its stress, with any steps made between relaxations in fixed cells.", "The space group and the ground state are the bulk crystal's, as are the sizes of the errors in the later notes, though their warnings about the method hold for the layer too."], "caution": "Some of these results are doubtful; see the notes after them.", "structure": {"free_layer": {"layer_group_in_its_standard_setting": "p-3m1", "cell": {"a": 4.606, "b": 4.606, "gamma": 120.0}, "columns": ["element", "x", "y", "height_Å"], "atoms": [["Sr", 0.0, 0.0, -5.933], ["Sr", 0.6667, 0.3333, -1.948], ["Sr", 0.3333, 0.6667, 1.948], ["Sr", 0.0, 0.0, 5.933], ["Te", 0.3333, 0.6667, -3.94], ["Te", 0.0, 0.0, 0.0], ["Te", 0.6667, 0.3333, 3.94]], "relaxed_in": "r²SCAN+rVV10"}, "bulk_crystal": {"cell": {"a": 4.645, "c": 45.775}, "sites": [["Sr", "6c", 0, 0, 0.1282], ["Sr", "6c", 0, 0, 0.3757], ["Te", "3a", 0, 0, 0], ["Te", "6c", 0, 0, 0.248]], "relaxed_in": "r²SCAN+rVV10", "starting_structure": "a calculated one from the Alexandria database"}}, "values": {"exfoliation_energy_meV_per_Å2": 67.4, "exfoliation_energy_meV_per_atom": 180, "layer_band_gap_eV": 0.0, "layer_states_at_fermi_level_per_eV_per_atom": 0.55, "layer_work_function_eV": 3.5, "layer_magnetic_order": "none", "layer_thickness_between_outermost_nuclei_Å": 11.87, "layer_strain_when_freed_percent": -0.8, "layer_spacing_in_the_crystal_Å": 15.26, "shortest_contact_between_layers_Å": 4.43}, "ground_state": {"method": "r²SCAN+rVV10", "program": "dft", "energy_above_hull_meV_per_atom": 56, "magnetic_order": "none"}, "notes_on_the_results": {"notes": ["Those differ slightly, which adds to the error of any difference between the runs, and can by itself fail a check.", "The shortest contact between the crystal's layers is Sr–Sr, which may be partly a chemical bond, unlike those in the van der Waals crystals of our tests."]}, "run_times": {"this_property": ["r²SCAN+rVV10 single point, 5 runs (7 atoms, 720 k-points): 13 to 20 s each on 16 vCPUs, summing to 79 s.", "r²SCAN+rVV10 single point, 2 runs (7 atoms, 144 k-points, cell with vacuum): 20 to 24 s each on 4 vCPUs (AMD EPYC).", "r²SCAN+rVV10 relaxation in a fixed cell, 3 runs (7 atoms, 144 k-points, cell with vacuum): from 31 s (4 steps) to 35 s (5 steps) on 16 vCPUs (AMD EPYC), summing to 99 s.", "r²SCAN+rVV10 single point with band energies (7 atoms, 144 k-points, bands at 60 k-points, cell with vacuum): 17 s on 16 vCPUs (AMD EPYC).", "Together these used 55 vCPU-minutes."]}}